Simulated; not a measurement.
{"formula": "CuO", "space_group": "P4_2/mmc", "property": "dielectric response", "method": {"name": "PBEsol+U (U = 7 eV on Cu) perturbation theory, at 0 K, in its magnetic order and averaged over that order's domains", "program": "dft", "known_error": "In our tests of PBEsol on magnetic insulators, nearly all with a U, the electronic permittivity was typically 17% above the measured one (17 crystals, whose mean errors ran from 5 to 40%), and the static one typically 15% off, mostly too high, and at worst by about 43% (19, many measured at room temperature)."}, "notes": ["The indices and the reflectance, at normal incidence, hold well below the gap and above the vibrations, and the polarisability is by Clausius and Mossotti's relation. A single permittivity is a mean over directions, and the single index and the reflectance follow from the mean electronic permittivity. The principal indices are listed lowest first, and the birefringence is their spread.", "Tensors have x along a and y in the plane of a and b, and a Born tensor is that of the atom at its site's listed position, with a row for each direction of the field.", "The listed frequencies are harmonic, at Γ and transverse, with each degenerate set given once. Stability away from Γ wasn't calculated.", "The remaining notes are on the crystal's structure and ground state.", "A real form can lie above another if it is made at high pressure or temperature. DFT can also misrank two forms, as r²SCAN puts rutile above anatase, and hcp Co above bcc.", "r²SCAN binds monovalent Cu in oxides too weakly against divalent Cu and the metal, by about 0.1 eV for each Cu atom in our test against measurement. So it makes Cu₂O unstable against CuO and Cu, though the real one is stable.", "r²SCAN can choose the wrong magnetic order, or give one to a crystal that really has none."], "caution": "Some of these results are doubtful; see the notes after them.", "structure": {"cell": {"a": 2.894, "c": 5.141}, "sites": [["Cu", "2c", 0, 0.5, 0], ["O", "2e", 0, 0, 0.25]], "relaxed_in": "r²SCAN", "starting_structure": "a measured one from the Crystallography Open Database"}, "values": {"static_permittivity": 10.7, "electronic_permittivity": 8.52, "ionic_permittivity": 2.15, "refractive_index": 2.92, "principal_refractive_indices": [2.739, 2.739, 3.248], "birefringence": 0.509, "reflectance_below_the_gap": 0.24, "electronic_polarisability_Å3_per_formula_unit": 3.71, "static_permittivity_tensor": [[9.44, 0, 0], [0, 9.44, 0], [0, 0, 13.1]], "electronic_permittivity_tensor": [[7.5, 0, 0], [0, 7.5, 0], [0, 0, 10.6]], "born_charges_e": [{"site": "Cu", "mean": 1.76, "tensor": [[0.6, 0, 0], [0, 2.6, 0], [0, 0, 2.08]]}, {"site": "O", "mean": -1.76, "tensor": [[-1.6, 0, 0], [0, -1.6, 0], [0, 0, -2.08]]}], "infrared_active_frequencies_cm-1": [165, 503, 545], "permittivity_that_each_adds": [0.0, 1.29, 0.86], "other_optical_frequencies_cm-1": [313, 328, 618], "highest_polar_longitudinal_frequency_cm-1": 608}, "measured": ["Measured on CuO (C2/c): electronic permittivity 6.45 (polycrystal, ellipsometry).", "Measured on CuO (monoclinic tenorite, C2/c): highest zone-centre phonon 633.5 cm⁻¹ (powder, in situ Raman).", "Measured on CuO (monoclinic (tenorite), C2/c): highest zone-centre phonon 625 cm⁻¹ (powder, 300 K, Raman spectroscopy).", "Measured on CuO (tenorite, C2/c): refractive index 2.63 (at 589 nm).", "Measured on CuO (C2/c): refractive index 2.63 (at 589 nm, 298 K).", "Measured on CuO (tenorite, C2/c): size of the birefringence 0.54 (single crystal).", "Measured on CuO (C2/c): static permittivity 18.1 (298 K, at 2 MHz).", "Measured on CuO (melaconite, C2/c): static permittivity 18.1 (298 K).", "Measured on CuO (monoclinic, C2/c): static permittivity 18.1."], "ground_state": {"method": "r²SCAN", "program": "dft", "energy_above_hull_meV_per_atom": 9, "magnetic_order": "antiferromagnetic"}, "notes_on_the_results": {"notes": ["Perturbation theory here doesn't take r²SCAN with spin, so the crystal was relaxed again in PBEsol+U, with a U of 7 eV on Cu. These results are for that crystal, and the structure that is given is the one from which it began. The new cell is 1.0% larger, and its gap on the k-mesh is 0.72 eV.", "Of the 2.15 that the ions add to the mean permittivity, 1.29 comes from the vibration at 503 cm⁻¹ (kinetic energy 74% O and 26% Cu) and 0.86 from that at 545 cm⁻¹ (80% O and 20% Cu). The polar vibrations' mean frequency, weighted by what each adds and taken over inverse squares, is 519 cm⁻¹.", "The lowest optical vibration's kinetic energy is 94% Cu, and the highest one's 100% O.", "With so narrow a gap the electronic permittivity can be far off.", "Whether it has a gap depends on its magnetic state, since it is a metal in at least one other that was tried.", "The structure's symmetry forbids piezoelectricity.", "The remaining notes are on the crystal's structure and ground state.", "Its volume ends 6% larger than in the measured structure from which it began, which is beyond the usual error.", "The crystal's relaxation began in space group C2/c with 4 atoms in the primitive cell, and ended within 0.03 Å of the higher symmetry of space group P4_2/mmc.", "The crystal lies 9 meV per atom above another structure of this formula, one from the Materials Project in space group C2/c. That structure was calculated in its measured magnetic order, which our search of orders doesn't reach.", "Without a U, the gap in r²SCAN of a compound with moments on an open d shell can be several times too narrow."]}, "run_times": {"this_property": ["PBEsol+U single point, 5 runs (8 atoms, spin-polarised): from 3 s (60 k-points, light settings) to 26 s (480 k-points) on 4 vCPUs (AMD EPYC), summing to 48 s.", "PBEsol+U search for the lowest filling of the orbitals, 2 runs (8 atoms, 32 k-points, spin-polarised, light settings): 2 to 3 s each on 4 vCPUs (AMD EPYC).", "PBEsol+U relaxation, 2 runs (8 atoms, spin-polarised): 14 s (480 k-points, 2 steps) and 26 s (200 k-points, 8 steps) on 16 vCPUs (AMD EPYC).", "PBEsol+U single point with band energies (8 atoms, 480 k-points, bands at 350 k-points, spin-polarised): 27 s on 16 vCPUs (Intel Xeon).", "PBEsol+U single point with band energies (8 atoms, 480 k-points, bands at 34 k-points, spin-polarised): 30 s on 4 vCPUs (AMD EPYC).", "PBEsol+U DFPT Γ-point phonons, permittivity and Born charges with their ground state (8 atoms, 243 k-points, 400-point k-mesh for the field's response in a reduced basis, spin-polarised): 3.9 min on 16 vCPUs (AMD EPYC).", "Together these used 86 vCPU-minutes."]}}